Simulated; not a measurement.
{"material": "amorphous La₀.₇Ta₀.₃O₁.₈ on 4H-SiC", "family": "amorphous insulators on GaN and silicon carbide", "design": {"channel": "4H-SiC", "host": "La", "guest": "Ta", "share": 0.3, "nitrogen": 0}, "what": "band alignment of amorphous La₀.₇Ta₀.₃O₁.₈ on 4H-SiC(0001)", "method": "The line-up is the mean of 10 stacks in r²SCAN, and the insulator's edges are the median of 6 vibrating cells in dielectric-dependent PBE0. All were quenched with the learned potential PET-MAD. The channel's edges are HSE06's, with spin–orbit coupling. The code is our DFT code, but for the channel's lattice and spin–orbit shift and the permittivity, which are VASP's. The interfaces are abrupt, with no interlayer. A stack has a gap if r²SCAN gives it over 0.3 eV at its one k-point. The others are averaged in, and the barriers are unsound if they are the majority. The optical permittivity is from r²SCAN in VASP.", "check_against_measurements": {"summary": "Barriers for holes were compared with 18 photoemission values from three groups, mostly of simple oxides on GaN. A change of insulator within one group's values was 0.63 eV off, against 1.03 eV for predicting no change, but among the metal oxides alone it was hardly better than predicting no change. Barriers for electrons failed the same check (1.6 eV off, no better than no change), and oxynitrides, the interface's own dipole and the other properties are unchecked.", "properties": {"barrier for holes": {"bar": "missed, with an error in a change of 0.63 eV, where 0.5 was allowed and predicting no change gives 1.03", "least_change_taken_as_resolved": "0.65 eV"}}, "failed": {"barrier for electrons": "an error in a change of 1.63 eV, against a bar of 0.50 and 1.60 for predicting no change"}}, "known_limit": "Against 12 measured cases on GaN and SiC, ten of this method's conduction edges were within about 0.8 eV, as often high as low. MgO's was about 3 eV too low, and that of an oxide of Al and Ti 1.5 eV too high. So a change in the barrier for electrons between insulators was no better than predicting none.", "caveats": ["By our own rule, a cell is partly crystallised if its cations' strongest Bragg peak is over half a perfect crystal's. Glassy ones have 0.15 to 0.4 of it, and some lie between.", "The hybrid's gaps of these glasses can miss those of real films by about 2 eV either way. Silica's is 9.9 eV against a measured 8.9 (Afanas'ev and Stesmans, 2000), and MgO's barriers on GaN are 2.3 eV for holes and 0.1 for electrons, against a measured 1.2 and 2.8 (Supardan and colleagues, 2019)."], "percent_of_stacks_with_a_gap": 100.0, "channel_gap_ev": 3.137, "values": {"electron_barrier_ev": 0.429, "hole_barrier_ev": 2.105, "insulator_gap_ev": 5.67, "density_g_cm3": 6.672, "optical_permittivity": 4.055}, "standard_errors_of_sampling": {"electron_barrier_ev": 0.146, "hole_barrier_ev": 0.132, "insulator_gap_ev": 0.102, "density_g_cm3": 0.039, "optical_permittivity": 0.033}, "partly_crystallised_but_counted_with_the_rest": {"stacks": "0 of 10", "cells_of_the_glass": "0 of 6"}, "definitions": "The barrier for holes is the channel's valence edge less the insulator's, and that for electrons is the insulator's conduction edge less the channel's. By our own rule, the glass's valence edge passes over one filled level for every 20 anions, which in oxides usually puts it 0.2 to 0.7 eV under the highest, and with nitrogen can put it further. Its conduction edge passes over up to as many empty levels that are spread over fewer than ten atoms.", "run_times": ["r²SCAN and HSE06 on the channel's crystal in our DFT code (8 atoms): 8 s on 16 vCPUs (Intel Xeon).", "melt, quench and vibrations of the glass with PET-MAD, 6 runs (95 atoms): 2,157 to 3,503 s each on 4 vCPUs (AMD EPYC).", "r²SCAN relaxation of the glass in our DFT code, 6 runs (95 atoms): 153 to 1,189 s each on 16 vCPUs (AMD EPYC, Intel Xeon).", "levels of the glass in our DFT code, once with HSE06 and twice with dielectric-dependent PBE0, 6 runs (95 atoms): 379 to 467 s each on 16 vCPUs (AMD EPYC, Intel Xeon).", "melt and quench of the insulator on the channel with PET-MAD, 10 runs (264 atoms): 1,198 to 1,435 s each on 16 vCPUs (AMD EPYC).", "r²SCAN relaxation of the stack in our DFT code, 10 runs (360 atoms): 215 to 1,100 s each on 16 vCPUs (AMD EPYC, Intel Xeon)."]}